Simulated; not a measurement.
{"formula": "K2Na3P3O10", "space_group": "C2/c", "property": "band gap", "method": {"name": "HSE06, without phonons or spin–orbit coupling, but for the values that name the coupling", "program": "dft"}, "values": {"band_gap_eV": 6.31, "gap_type": "direct", "valence_top_at": "Γ", "conduction_bottom_at": "Γ", "least_direct_gap_eV": 6.31, "band_gap_with_spin_orbit_eV": 6.31}, "structure": {"cell": {"a": 9.813, "b": 5.587, "c": 18.608, "beta": 96.16}, "sites": [["K", "8f", 0.0946, 0.2235, 0.5774], ["Na", "4c", 0.25, 0.25, 0], ["Na", "8f", 0.2193, 0.1885, 0.8297], ["P", "4e", 0, 0.4044, 0.25], ["P", "8f", 0.0677, 0.2743, 0.399], ["O", "8f", 0.0457, 0.211, 0.3116], ["O", "8f", 0.0749, 0.2817, 0.0768], ["O", "8f", 0.1218, 0.4562, 0.7308], ["O", "8f", 0.1429, 0.4888, 0.9054], ["O", "8f", 0.1516, 0.062, 0.4288]], "relaxed_in": "r²SCAN", "starting_structure": "a measured one from the Crystallography Open Database"}, "ground_state": {"method": "r²SCAN", "program": "dft", "energy_above_hull_meV_per_atom": 0, "band_gap_eV": 5.23, "magnetic_order": "none"}, "notes_on_the_results": {"notes": ["Spin–orbit coupling doesn't change the gap in r²SCAN on this structure, and so is taken not to change HSE06's."], "on_the_method": {"known_error": "In our tests on 19 crystals other than halides to which it gave over 6 eV, HSE06 missed the measured gap, mostly an edge of absorption, by 0.65 eV on average, and was usually too narrow."}}, "run_times": {"this_property": ["HSE06 single point with band energies (36 atoms, 12 k-points, bands at 3 k-points): 37 s on 16 vCPUs (AMD EPYC).", "r²SCAN+SOC single point with band energies (36 atoms, 24 k-points, with a search for the band edges over many further k-points): 36 s on 16 vCPUs (AMD EPYC).", "Together these used 19 vCPU-minutes.", "Of these, the runs added for a study of the band edges with spin–orbit coupling (methods run: r²SCAN+SOC) used 9.6 vCPU-minutes.", "A calculation may also rest on runs that weren't added for it."]}}